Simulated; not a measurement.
{"formula": "AuSb2Te", "space_group": "R-3m", "property": "relaxed structure and formation energy", "method": {"name": "r²SCAN+rVV10", "program": "dft"}, "notes": ["The values with spin–orbit coupling rest on a further run, with no atom moved. All the others leave it out.", "The hull is built from a list of measured and predicted phases of these elements, in the same method. Most of those were relaxed by a learned potential and then loosely by DFT, which in a few left the potential's cell as it was.", "In our tests the cohesive energies of 22 transition metals missed by 0.4 eV per atom on average, and a compound carries its elements' errors in proportion.", "The states at the Fermi level are averaged over about 0.1 eV.", "The formation energy is relative to fcc Au, rhombohedral Sb and trigonal Te.", "Our list of phases has no other structure of this formula, so none was compared."], "structure": {"cell": {"a": 4.167, "c": 20.933}, "sites": [["Au", "3a", 0, 0, 0], ["Sb", "6c", 0, 0, 0.264], ["Te", "3b", 0, 0, 0.5]], "relaxed_in": "r²SCAN+rVV10", "before_relaxation": {"source": "a calculated one from the Alexandria database", "space_group": "C2/m", "cell": {"a": 7.233, "b": 4.404, "c": 7.344, "beta": 111.32}, "sites": [["Au", "2a", 0, 0, 0], ["Sb", "4i", 0.2669, 0, 0.7935], ["Te", "2d", 0, 0.5, 0.5]]}}, "values": {"formation_energy_eV_per_atom": -0.033, "energy_above_hull_meV_per_atom": 60, "cohesive_energy_eV_per_atom": 3.01, "band_gap_eV": 0.0, "states_at_fermi_level_per_eV_per_atom": 0.5, "unenhanced_sommerfeld_coefficient_mJ_per_K2_per_mol_of_atoms": 1.19, "density_g_per_cm3": 8.99, "volume_Å3_per_atom": 26.24, "magnetic_order": "none", "formation_energy_with_spin_orbit_eV_per_atom": -0.04, "band_gap_with_spin_orbit_eV": 0.0, "states_at_fermi_level_with_spin_orbit_per_eV_per_atom": 0.51, "dimensions_of_bonding": 3, "is_polar": false, "nearest_neighbours_Å": {"Au–Sb": 2.81, "Sb–Te": 3.15}, "neighbours": {"Au": "6 Sb at 2.81 Å [octahedron, angles 84 to 96°]", "Sb": "3 Au at 2.81 Å and 3 Te at 3.15 Å", "Te": "6 Sb at 3.15 Å [TeSb₆ octahedron, angles 83 to 97°]"}, "shortest_distances_of_other_pairs_Å": {"Sb–Sb": 3.77}, "lowest_mixture_of_other_formulas": [{"formula": "AuSb2", "space_group": "Pa-3", "share_of_atoms": 0.397, "formation_energy_eV_per_atom": -0.055, "structure_is_from": "the Materials Project"}, {"formula": "AuSbTe", "space_group": "C2/c", "share_of_atoms": 0.353, "formation_energy_eV_per_atom": -0.118, "structure_is_from": "OQMD"}, {"formula": "Sb8Te9", "space_group": "R-3m", "share_of_atoms": 0.25, "formation_energy_eV_per_atom": -0.115}], "energy_above_that_mixture_meV_per_atom": 60}, "notes_on_the_results": {"notes": ["DFT reaches this structure both by itself and after a learned potential has taken the relaxation's first steps. No distortion of lower symmetry was looked for, except any that an order of spins or orbitals brings, so the crystal may be unstable against one.", "The crystal's relaxation began in space group C2/m with 4 atoms in the primitive cell, and ended within 0.03 Å of the higher symmetry of space group R-3m.", "Through its 3 Te, Sb shares edges with 3 Sb, and corners with 9 Sb (Sb–Te–Sb 83 to 180°). That count leaves out Au.", "No moments survive from a start with parallel spins."], "on_the_method": {"known_error": "On compounds with a large volume per atom in our tests, it missed measured formation enthalpies by 0.06 eV per atom and volumes by 1.7% on average. Its competing phases and elements may have used any of our builds. Put on one zero, their energies agreed within 0.13 meV per atom in nine of ten, but about one magnetic run in fifty ended in another state."}}, "run_times": {"relaxation_and_ground_state": ["The learned potential PET-MAD, first guess at the structure, which DFT may not use (4 atoms): 13 s on 4 vCPUs (AMD EPYC).", "r²SCAN+rVV10 single point, 4 runs (4 atoms): from 8 s (96 k-points, spin-polarised) to 14 s (300 k-points, spin-polarised, light settings) on 4 vCPUs (AMD EPYC), summing to 41 s.", "r²SCAN+rVV10 relaxation, 3 runs (4 atoms): from 10 s (405 k-points, 4 steps) to 26 s (2,048 k-points, 6 steps) on 16 vCPUs (AMD EPYC), summing to 50 s.", "r²SCAN+rVV10 relaxation (4 atoms, 147 k-points, 6 steps): 13 s on 4 vCPUs (AMD EPYC).", "r²SCAN+rVV10 single point with band energies (4 atoms, 500 k-points, bands at 213 k-points): 11 s on 4 vCPUs (AMD EPYC).", "r²SCAN+rVV10 single point with density of states (4 atoms, 1,372 k-points): 16 s on 4 vCPUs (AMD EPYC).", "r²SCAN+rVV10+SOC single point with density of states (4 atoms, 1,372 k-points): 19 s on 16 vCPUs (AMD EPYC).", "Together these used 25 vCPU-minutes."]}}